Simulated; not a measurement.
{"step": "HI* → H* + I*", "covered_by": "O*, 18 in the cell, or 14.5 a nm²", "face": "tetragonal WSi₂(112)", "about": "Part of a network of reactions for the thermal atomic layer deposition of WSi2 on itself. The slab was cut from the crystal at rev-vdW-DF2's lattice (a = 3.226, c = 7.858 Å), and is 8.4 Å thick, with its lowest 57% of atoms held and Si outermost. In rev-vdW-DF2 it had the lowest surface energy of 19 endings of 9 low-index faces that aren't polar, each in its smallest cell, at chemical potentials midway between those of the film's equilibria with its two neighbouring solids. In rev-vdW-DF2's tests of this slab with Cl, CO and an adatom, a finer k-mesh than the energies' moved an energy of adsorption by up to 0.005 eV (0.3%), a wider cell (where the site was the same) by 0.04 eV (2.4%), and more held layers by 0.09 eV (5.5%), where the percentages are of those energies' mean size. Its outer atoms shift off their symmetric places, in patterns that lie within 0.02 eV a cell of one another. The film is taken to be this form of the crystal, though it may grow in another, or be amorphous.", "method": "Plane-wave PAW DFT in our DFT code. rev-vdW-DF2 made the structures and vibrations, from starts that learned potentials proposed, and r²SCAN+rVV10, optB88-vdW and RPBE are single points on those structures. optB88-vdW is close kin to rev-vdW-DF2, so their agreement shows little. RPBE has no dispersion, so it binds large fragments too weakly, to the slab and to each other. A star marks what is adsorbed. Energies are electronic, with no zero-point energy unless they say so. PET-MAD ran with D3 dispersion. The slab is W24Si60, with its lowest 48 atoms held, in a cell of 1.24 nm² by 25 Å, with a dipole correction. Its k-mesh is 2×2 shifted for structures and 3×3 for energies, which are extrapolated from a Gaussian smearing of 0.2 eV. Each energy had a search for lower electronic states. rev-vdW-DF2's also tested for a magnet, and the other methods have spin only where it found one. In a bond or a structure the slab's atoms are marked (s) and the layer's (l), and z is from the slab's highest atom under the layer alone. Atoms count as bonded within 1.22 times the sum of their covalent radii plus 0.1 Å, and hollows of different stacking aren't told apart. Wavenumbers are with the slab held still, so by the reduced mass the stretch of a bond to one of its atoms is too low, by up to about half where that atom is much the lighter. The layer is held still too, so the stretch of a heavy atom's bond to one of its light atoms can be several times too low. The layer's copies are spectators, and whatever the equation names is added to them. Every structure has that same count, which stay whole on the slab but are arranged anew, and its energy is taken against the layer alone, as its own search arranged it, which needn't be the lowest way. What is added can squeeze the spectators into the rest of a small cell, which can cost more than on a wide face at this coverage. Only a metal atom that is added, bare or in a complex, may bond to spectators, and not if one of its ligands is their like. Any other bond to one counts as another species, and so as another step. Whether such a layer would form, or last at a process's temperature, isn't tested here. Each reactant and product is at its lowest found, in a cell of its own with the whole layer.", "the_layer_alone_in_rev-vdW-DF2": {"copies_by_their_bonds": {"O to 2 Si": 12, "O to 1 Si and 1 W": 3, "O to 2 Si and 1 W": 3}, "copies_under_a_slab_atom": 3, "it_rebuilds_the_face": "It moves atoms of the slab by up to about 1.5 Å."}, "search": "The learned potential PET-MAD began 18 scans and 40 guesses with the bonds half made, tried tops in 112 further arrangements of the spectators, and refined the lowest. DFT tried 1 of its lowest paths, and a lower one may exist. Moves between sites, of the spectators too, are taken to be faster than the step.", "known_errors": ["Against 15 barriers of small molecules on Ru, Rh, Ir and NiAl, derived from measurements (three are those of functionals that match molecular beams, one of them RPBE), the mean absolute error was 0.41 eV (46% of the mean size) in rev-vdW-DF2, 0.50 (55%) in r²SCAN+rVV10, 0.35 (39%) in optB88-vdW and 0.16 (18%) in RPBE. On average rev-vdW-DF2 put the 7 from the gas 0.56 eV (77%) too low, the 5 splittings on the surface 0.29 eV (31%) too low and the 3 recombinations 0.28 eV (22%) too high. In rev-vdW-DF2, 29 differences between them of over 0.2 eV (0.87 on average) were 58% off, and 86% had the right sign. So rev-vdW-DF2 missed our pass mark (0.2 eV and 25%, with differences under 50% off and 85% right in sign). RPBE met it. Trends between faces are barely tested. No measured case had a halogen, a precursor or a large ligand, or was on Mo or a silicide.", "That check is of clean faces. Among spectators only two values were checked, water's binding among O on Ru and CO's barrier to burning among O on Rh (with 0.44 of a layer, against the measured 0.5), and the mean absolute error was 0.18 eV (20% of the mean size) in rev-vdW-DF2, 0.33 (37%) in r²SCAN+rVV10, 0.18 (21%) in optB88-vdW and 0.27 (30%) in RPBE. These are too few for a pass.", "A lower arrangement may exist. A fragment that is no step's reactant has seldom had such a start.", "Of 161 random states and tops on covered faces, a search twice as long from another seed found one lower by over 0.1 eV for 29 (18%), by 1.12 eV at most, and only a higher one for 25. It found one for 1 of the 2 that had none.", "In 14 random cases with no spin in the narrower cells, VASP's r²SCAN+rVV10 gave the saddles' heights over their two ends within 0.008 eV of this program's on average (1.0% of their mean size), and 0.04 eV at worst."], "outcome": "The top is a saddle that was converged on DFT's forces, with a negative curvature along its mode. DFT relaxations from its two sides gave the structures before and after it. Those could stop at 0.05 eV/Å, so either may be a shelf and no true minimum.", "top_above_the_reactants_eV": {"covered": {"rev-vdW-DF2": 1.96, "r²SCAN+rVV10": 2.09, "optB88-vdW": 2.17, "RPBE": 2.19, "range": "0.23 eV, 11% of their mean size (0.21 eV without RPBE)"}}, "top_above_the_free_molecule_eV": {"covered": {"rev-vdW-DF2": 1.58, "r²SCAN+rVV10": 1.66, "optB88-vdW": 1.71, "RPBE": 2.34, "range": "0.76 eV, 42% of their mean size (0.13 eV without RPBE)", "signs": "agree"}, "clean": {"rev-vdW-DF2": -0.34, "r²SCAN+rVV10": -0.38, "optB88-vdW": -0.33, "RPBE": 0.11}}, "top_above_the_products_eV": {"covered": {"rev-vdW-DF2": 2.71, "r²SCAN+rVV10": 3.06, "optB88-vdW": 2.89, "RPBE": 2.86, "range": "0.35 eV, 12% of their mean size (0.35 eV without RPBE)"}, "clean": {"rev-vdW-DF2": 1.86, "r²SCAN+rVV10": 2.05, "optB88-vdW": 1.93, "RPBE": 1.95}}, "reaction_energy_eV": {"covered": {"rev-vdW-DF2": -0.75, "r²SCAN+rVV10": -0.96, "optB88-vdW": -0.72, "RPBE": -0.66, "range": "0.30 eV, 39% of their mean size (0.24 eV without RPBE)", "signs": "agree"}}, "rise_of_the_top_from_the_clean_face_eV": {"rev-vdW-DF2": 1.92, "r²SCAN+rVV10": 2.05, "optB88-vdW": 2.04, "RPBE": 2.23, "range": "0.31 eV, 15% of their mean size (0.13 eV without RPBE)", "signs": "agree"}, "rates": {"about": "By transition-state theory, at kT/h over the highest in free energy of the top and the two sides, with no tunnelling, diffusion or count of equivalent paths. Where two fragments meet, a constant is per site, and is to be multiplied by both coverages. The adsorbate's atoms vibrate harmonically on a rigid slab, with imaginary modes and those under 50 cm⁻¹ raised to that, which understates the entropy of what is loosely bound. They leave out the layer's own vibrations and the entropy of its arrangements.", "°C": [200, 300, 400], "forward": {"rev-vdW-DF2_zero_point_change_to_the_top_eV": -0.08, "rev-vdW-DF2_prefactor_over_the_top_at_300_°C_per_s": "2.9e+12", "log10_rate_constant_per_s": {"rev-vdW-DF2": [-7.6, -4.1, -1.6], "r²SCAN+rVV10": [-9.0, -5.2, -2.6], "optB88-vdW": [-9.8, -5.9, -3.1], "RPBE": [-10.1, -6.1, -3.3], "range": [2.5, 2.0, 1.7], "range_without_RPBE": [2.2, 1.8, 1.5]}}, "backward": {"rev-vdW-DF2_zero_point_change_to_the_top_eV": -0.09, "rev-vdW-DF2_prefactor_over_the_top_at_300_°C_per_s": "1.1e+13", "log10_rate_constant_per_s": {"rev-vdW-DF2": [-15.0, -10.0, -6.6], "r²SCAN+rVV10": [-18.6, -13.1, -9.1], "optB88-vdW": [-16.8, -11.6, -7.9], "RPBE": [-16.5, -11.3, -7.7], "range": [3.6, 3.1, 2.5], "range_without_RPBE": [3.6, 3.1, 2.5]}}, "from_the_gas": {"about": "Of an ideal gas that is trapped at every collision, and then either leaves or takes this step, on 15 sites a nm². It assumes a free way to where the path begins, which may be a ready hole in the layer, so the real chance may be orders of magnitude lower.", "collisions_per_site_and_s_at_10_Pa": [7100.0, 6500.0, 6000.0], "log10_chance_per_collision_if_the_way_in_is_free": {"rev-vdW-DF2": [-19.1, -16.1, -14.0], "r²SCAN+rVV10": [-19.9, -16.8, -14.6], "optB88-vdW": [-20.5, -17.2, -14.9], "RPBE": [-27.1, -22.7, -19.6], "range": [8.0, 6.6, 5.6], "range_without_RPBE": [1.4, 1.1, 0.9]}}}, "in_rev-vdW-DF2": {"apart": {"HI*": "I to 1 Si", "H*": "H to 1 W", "I*": "I to 1 Si"}, "along_the_path": {"before": {"eV_against_the_top_on_the_structures_mesh": -0.27, "parting_I1–H2_Å": 1.65, "bonded": "I to 1 Si"}, "top": {"eV_against_the_top_on_the_structures_mesh": 0.0, "parting_I1–H2_Å": 1.8, "bonded": "I to 1 Si"}, "after": {"eV_against_the_top_on_the_structures_mesh": -1.44, "parting_I1–H2_Å": 3.5, "bonded": "I to 1 Si; H to 1 Si and 1 W"}}, "at_the_top": {"bonds_to_the_slab_Å": {"I1–Si(s)": [2.87]}, "own_bonds_Å": {"I1–H2": 1.8}, "bader_charge_e": -0.04, "bader_charges_e": {"I1": -0.03, "H2": -0.01}, "work_function_eV": {"the_layer_alone": 6.02, "with_it": 5.76}, "wavenumbers_cm-1": "358i 46 54 133 573 872", "to_the_nearest_spectators_Å": ["H2–O(l) 2.87", "I1–O(l) 3.43", "I1–O(l) 3.54"], "structure_Å": "I1 0.00 0.00 1.84; H2 0.81 0.85 0.48; Si(s) 1.48 -1.36 -0.20; O(l) 1.45 3.66 0.52; O(l) 2.77 -1.73 0.77; O(l) 3.11 1.65 1.44"}}, "notes": ["In RPBE the reactant lies above the free molecule at this structure, so barriers and rates from that state mean little there."], "notes_on_the_results": {"doubts": ["HI*, with the layer, moves an atom of the slab by about 1.69 Å, so it doesn't simply lie on the face as that was cut.", "H*, with the layer, moves an atom of the slab by about 1.62 Å, so it doesn't simply lie on the face as that was cut.", "I*, with the layer, moves an atom of the slab by about 1.67 Å, so it doesn't simply lie on the face as that was cut.", "The top, with the layer, moves an atom of the slab by about 1.83 Å, so it doesn't simply lie on the face as that was cut."]}, "run_times": ["a search for a fragment's layers with the learned potential PET-MAD (113 atoms): 4,256 s on 16 vCPUs (AMD EPYC).", "anneals by molecular dynamics, and relaxations with a learned potential, and not DFT (102 atoms): 132 s on one shared H100.", "relaxations with a learned potential, and not DFT (102 atoms): 3 s on one shared H100.", "rev-vdW-DF2 relaxation of a slab in our DFT code, 4 runs (102 atoms): 80 to 135 s each on 16 vCPUs (AMD EPYC).", "rev-vdW-DF2 single point on a slab in our DFT code, with a search for lower electronic states, 3 runs (102 to 104 atoms): 31 to 380 s each on 16 vCPUs (AMD EPYC).", "a search for a fragment's poses with the learned potential PET-MAD (86 atoms): 104 s on 16 vCPUs (AMD EPYC).", "a search for a step's saddles with the learned potential PET-MAD, 2 runs (86 to 104 atoms): 1,264 to 2,349 s each on 16 vCPUs (AMD EPYC).", "a search for a fragment's poses among spectators with the learned potential PET-MAD (104 atoms): 1,426 s on 16 vCPUs (Intel Xeon).", "rev-vdW-DF2 search for a saddle and its ends in our DFT code, with the learned potential PET-MAD choosing the steps (104 atoms): 1,231 s on 16 vCPUs (Intel Xeon).", "r²SCAN+rVV10 single point on a slab in our DFT code, with a search for lower electronic states, 2 runs (102 to 104 atoms): 133 to 143 s each on 16 vCPUs (AMD EPYC).", "optB88-vdW single point on a slab in our DFT code, with a search for lower electronic states, 2 runs (102 to 104 atoms): 41 to 57 s each on 16 vCPUs (AMD EPYC).", "RPBE single point on a slab in our DFT code, with a search for lower electronic states, 2 runs (102 to 104 atoms): 33 to 41 s each on 16 vCPUs (AMD EPYC, Intel Xeon).", "rev-vdW-DF2 force constants of an adsorbate by finite differences in our DFT code (104 atoms): 721 s on 16 vCPUs (Intel Xeon)."]}